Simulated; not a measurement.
{"material": "amorphous P₁₃Te₇₈Se₉", "family": "infrared chalcogenide glasses", "design": {"base": "Te", "second": "P", "second_percent": 13, "third": "Se", "third_percent": 9, "fourth": null, "fourth_percent": 0}, "nominal_atomic_percent": {"P": 13.0, "Se": 9.0, "Te": 78.0}, "method": "One cell of this glass, which learned potentials quenched from the melt and DFT then relaxed. One cell's values scatter about the glass's. The melts were cooled under a load, which was chosen to bring six trial glasses near their measured densities. So fast a quench leaves more disorder than a real glass has, and the composition may really crystallise or unmix. VASP then calculated the cells in r²SCAN+rVV10 at one k-point, without spin. A cell counts as relaxed if no force is over 0.15 eV/Å. A learned potential proposes how the ions follow a strain or a field, and directions in which it slides are pinned. That can leave one cell's modulus a fifth too high. The moduli are Voigt's averages, an upper bound. Neighbours are counted within 0.4 Å of the sum of their covalent radii but not across four-membered rings, and their means are over the atoms. The mean bond length averages each kind of bond's median. The formation energy is from the elements' crystals and molecules, whose runs had their own cutoff and k-meshes, with no correction. The electrons' responses are plain r²SCAN's. The spectrum is of independent electrons on a finer mesh, with the empty bands raised by HSE06's shift. Tauc's line is fitted where α is 100,000 to 400,000 per cm. The index is at 1550 nm, from that spectrum alone. The index leaves out the defects' absorption, below the Tauc gap or under 0.25 eV in r²SCAN. A nearly gapless cell's index can be a fifth from the others'.", "check_against_measurements": {"summary": "Against measurements on chalcogenide films and glasses, this method's mean error, and its root-mean-square error in a change, were: density 3% low and 4% (32 cases, and 1 with no value); Young's modulus 14% low and 20% (32 cases); index 7% high and 11% (18 cases); dielectric constant κ 4% high and 24% (8 cases, and 2 with no value); Tauc gap 22% low and 29% (27 cases). Over amorphous materials of all sorts, they were 1% high and 2% for 50 bond lengths, and 1% high and 13% for 53 coordination numbers. Between like materials the Tauc gap did no better than predicting no change. There were too few cases to judge dielectric constant κ. No formation energy or thermal conductivity was compared.", "properties": {"density": {"bar": "met", "least_change_taken_as_resolved": "10%"}, "Young's modulus": {"bar": "missed, with an error in a change of 20%, against a bar of 13% and 44% for predicting no change", "least_change_taken_as_resolved": "22%"}, "refractive index": {"bar": "missed, with an error in a change of 11%, against a bar of 3.5% and 22% for predicting no change", "least_change_taken_as_resolved": "13%"}, "mean bond length": {"bar": "missed, with an error in a change of 2.7% among films, against a bar of 2% and 22% for predicting no change", "least_change_taken_as_resolved": "4%"}, "mean coordination number": {"bar": "missed, with an error in a change of 13% (15% among films), against a bar of 10% and 69% for predicting no change", "least_change_taken_as_resolved": "17%"}}, "failed": {"Tauc gap, between like materials": "an error in a change of 29%, against a bar of 9% and 24% for predicting no change"}}, "atoms_in_the_cell": {"P": 14, "Se": 9, "Te": 80}, "density_g_per_cm3": 5.467, "youngs_modulus_gpa": 22.236, "mean_coordination": 2.388, "mean_bond_length_angstrom": 2.713, "formation_energy_ev_per_atom": 0.124, "refractive_index": 4.612, "bulk_modulus_gpa": 18.432, "shear_modulus_gpa": 8.56, "hse06_gap_between_levels_at_gamma_ev": 0.255, "failures": ["It gave no response to a field. Its gap in r²SCAN is under 0.25 eV, which is too narrow for a finite field."], "structure_from_the_learned_potential": {"cubic_cell_side_angstrom": 15.05, "positions_angstrom": {"P": [[0.196, 14.624, 4.544], [0.118, 12.377, 4.246], [0.219, 14.191, 6.788], [0.745, 12.086, 6.416], [8.742, 5.953, 0.427], [8.646, 2.973, 10.23], [1.935, 4.224, 7.067], [12.975, 12.271, 4.16], [5.903, 3.027, 12.052], [7.511, 4.49, 11.504], [12.402, 12.185, 6.29], [3.304, 6.312, 4.932], [13.013, 14.271, 6.89], [13.071, 0.207, 4.869]], "Se": [[6.487, 5.529, 0.66], [3.823, 5.497, 7.045], [5.991, 10.519, 6.857], [8.775, 3.916, 8.236], [3.161, 10.008, 10.015], [9.408, 6.771, 13.556], [2.721, 1.707, 11.032], [14.021, 10.995, 7.371], [6.316, 5.747, 10.042]], "Te": [[4.097, 10.359, 3.657], [12.121, 1.817, 9.267], [12.001, 7.98, 5.912], [12.611, 9.958, 3.136], [0.441, 4.37, 9.102], [0.666, 5.397, 5.208], [9.329, 7.779, 2.15], [8.178, 13.029, 13.791], [2.826, 1.812, 6.886], [6.281, 12.163, 8.818], [4.105, 13.797, 8.39], [6.599, 0.393, 6.889], [1.167, 5.557, 13.788], [8.829, 5.886, 4.336], [1.955, 12.862, 13.025], [9.412, 13.578, 9.86], [2.14, 2.24, 3.369], [3.168, 8.487, 14.103], [9.395, 0.495, 13.273], [7.115, 10.034, 14.211], [4.351, 10.941, 13.375], [11.711, 5.667, 4.441], [0.353, 5.866, 1.532], [13.255, 7.269, 13.109], [12.678, 7.808, 9.861], [14.062, 6.578, 7.709], [10.533, 0.615, 1.742], [6.329, 8.294, 8.062], [5.857, 13.518, 12.134], [2.125, 12.316, 9.849], [8.64, 10.018, 4.335], [6.8, 1.863, 14.732], [9.936, 9.816, 11.26], [5.394, 7.58, 1.707], [4.27, 13.968, 1.516], [12.93, 12.599, 14.418], [12.986, 2.096, 1.539], [9.569, 3.617, 0.692], [1.982, 8.581, 2.452], [0.333, 8.923, 4.667], [3.977, 4.326, 3.303], [14.845, 14.642, 11.967], [7.191, 9.381, 11.49], [2.593, 5.941, 10.891], [14.139, 10.583, 0.836], [1.657, 2.055, 0.542], [2.66, 9.067, 6.314], [1.282, 8.67, 8.729], [4.591, 0.273, 13.854], [13.096, 11.257, 11.854], [15.005, 9.427, 12.657], [9.114, 8.099, 7.35], [10.028, 9.298, 14.652], [10.139, 12.012, 0.924], [6.92, 13.565, 4.841], [9.949, 14.972, 7.538], [7.183, 0.294, 2.133], [1.287, 0.646, 8.985], [4.862, 7.034, 12.244], [11.436, 14.396, 11.659], [14.788, 14.781, 1.375], [3.493, 13.021, 4.138], [5.682, 2.585, 5.372], [3.386, 4.103, 14.549], [10.247, 1.68, 4.311], [9.463, 12.621, 5.708], [12.363, 4.137, 10.814], [11.772, 3.335, 6.956], [7.751, 2.909, 3.348], [0.04, 2.298, 12.688], [6.602, 1.399, 10.206], [1.805, 12.685, 0.86], [7.622, 11.473, 2.233], [4.216, 3.659, 10.098], [12.576, 2.864, 13.866], [10.536, 5.905, 9.446], [5.855, 7.197, 4.457], [9.711, 10.622, 8.609], [14.019, 2.494, 5.52], [12.938, 6.908, 0.867]]}}, "structure_relaxed_by_dft": {"cubic_cell_side_angstrom": 15.107, "positions_angstrom": {"P": [[0.351, 14.768, 4.386], [0.187, 12.54, 4.126], [0.24, 14.311, 6.64], [0.817, 12.248, 6.276], [8.728, 5.956, 0.327], [8.329, 3.304, 9.787], [2.425, 4.353, 7.561], [13.105, 12.445, 4.053], [5.93, 2.693, 11.912], [7.294, 4.422, 11.466], [12.507, 12.348, 6.154], [3.726, 6.182, 4.882], [13.107, 14.426, 6.758], [13.219, 0.324, 4.773]], "Se": [[6.436, 5.752, 0.505], [4.387, 5.351, 6.905], [5.996, 10.273, 6.958], [8.222, 4.201, 7.853], [3.248, 9.81, 10.375], [9.428, 6.812, 13.552], [2.747, 1.244, 11.104], [14.116, 11.2, 7.256], [5.932, 5.696, 10.205]], "Te": [[3.808, 10.794, 3.923], [12.211, 2.039, 9.137], [12.106, 8.385, 6.064], [12.773, 10.041, 3.234], [14.821, 4.374, 10.026], [0.868, 5.301, 5.853], [9.402, 7.682, 2.216], [8.45, 13.225, 13.934], [2.79, 1.911, 6.794], [6.164, 12.106, 8.782], [3.816, 13.545, 8.498], [6.357, 14.962, 7.066], [1.155, 5.682, 13.79], [9.348, 5.752, 4.284], [1.916, 12.778, 13.008], [9.373, 13.725, 9.462], [2.366, 2.352, 3.266], [3.227, 8.649, 14.36], [10.071, 0.362, 13.349], [7.225, 10.12, 14.318], [4.254, 11.126, 13.726], [12.099, 6.054, 4.536], [0.357, 5.976, 1.916], [13.2, 7.062, 13.298], [12.36, 7.791, 10.038], [14.202, 6.454, 8.286], [10.763, 0.562, 1.6], [6.575, 8.235, 8.392], [6.019, 13.82, 12.198], [1.965, 11.996, 10.087], [8.715, 9.967, 4.273], [6.856, 2.048, 14.808], [9.701, 9.982, 11.107], [5.429, 7.755, 1.736], [4.303, 14.173, 1.525], [12.95, 12.57, 14.512], [12.986, 2.381, 1.411], [9.467, 3.594, 0.518], [1.588, 8.443, 2.564], [0.474, 8.805, 5.101], [4.237, 4.364, 3.153], [14.786, 14.66, 11.872], [6.966, 9.617, 11.508], [2.023, 5.993, 11.078], [14.272, 10.606, 0.903], [1.91, 2.236, 0.443], [2.977, 9.349, 6.325], [1.534, 8.365, 8.91], [4.534, 0.314, 14.024], [13.018, 11.14, 12.033], [14.868, 9.229, 12.683], [9.308, 8.189, 7.202], [9.973, 9.359, 14.611], [10.251, 12.05, 0.947], [6.766, 13.394, 4.788], [9.981, 0.101, 6.97], [7.288, 0.337, 1.95], [1.263, 0.493, 8.821], [4.619, 7.231, 12.227], [11.503, 14.289, 11.234], [15.058, 14.95, 1.355], [3.51, 13.491, 4.459], [5.835, 2.25, 5.595], [3.514, 4.376, 14.565], [10.65, 1.523, 4.286], [9.477, 12.691, 5.532], [10.695, 3.564, 10.843], [12.065, 3.777, 6.826], [7.75, 2.583, 3.571], [0.246, 2.141, 12.657], [7.225, 0.995, 10.567], [1.821, 12.887, 0.908], [7.655, 11.446, 2.196], [3.991, 3.353, 10.36], [12.883, 2.992, 13.843], [10.247, 6.203, 9.088], [6.051, 7.188, 4.444], [9.715, 10.893, 8.467], [14.284, 2.622, 5.603], [13.02, 6.869, 0.969]]}}, "run_times": ["melt and quench on a learned NEP in LAMMPS, and an anneal on PET-MAD-S 1.6, 6 runs (97 to 103 atoms): 1,034 to 1,278 s each on 4 vCPUs (AMD EPYC).", "r²SCAN+rVV10 relaxation in VASP, 6 runs (97 to 103 atoms): 1,816 to 3,158 s each on 16 vCPUs (AMD EPYC, Intel Xeon).", "a step, with no result, 4 runs: 68 to 190 s each on 16 vCPUs (AMD EPYC, Intel Xeon).", "r²SCAN+rVV10 elastic constants in VASP, with no result, 2 runs: 386 to 441 s each on 16 vCPUs (AMD EPYC).", "HSE06 levels in VASP, 4 runs (97 to 103 atoms): 218 to 289 s each on 16 vCPUs (AMD EPYC, Intel Xeon).", "r²SCAN optical spectrum in VASP, 4 runs (97 to 103 atoms): 473 to 1,149 s each on 16 vCPUs (AMD EPYC, Intel Xeon).", "r²SCAN+rVV10 elastic constants in VASP, 4 runs (97 to 103 atoms): 1,872 to 2,419 s each on 16 vCPUs (AMD EPYC)."]}